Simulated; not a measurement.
{"material": "amorphous Ta₀.₉Al₀.₁O₂.₀₆N₀.₂₃ on 4H-SiC", "family": "amorphous insulators on GaN and silicon carbide", "design": {"channel": "4H-SiC", "host": "Ta", "guest": "Al", "share": 0.1, "nitrogen": 0.1}, "what": "one cell of amorphous Ta₀.₉Al₀.₁O₂.₀₆N₀.₂₃", "formula": "Al3Ta28N7O64", "method": "Quenched from the melt with the learned potential PET-MAD, which also gave the vibrations, and relaxed with its cell in r²SCAN (our DFT code). The gap with vibrations is from one snapshot, so its difference from the gap at rest is noisy. A gap is at Γ. It passes over one filled level for every 20 anions, and up to as many empty ones that are spread over fewer than ten atoms. The optical permittivity is from r²SCAN in VASP.", "check_against_measurements": {"summary": "Barriers for holes were compared with 18 photoemission values from three groups, mostly of simple oxides on GaN. A change of insulator within one group's values was 0.63 eV off, against 1.03 eV for predicting no change, but among the metal oxides alone it was hardly better than predicting no change. Barriers for electrons failed the same check (1.6 eV off, no better than no change), and oxynitrides, the interface's own dipole and the other properties are unchecked.", "properties": {"barrier for holes": {"bar": "missed, with an error in a change of 0.63 eV, where 0.5 was allowed and predicting no change gives 1.03", "least_change_taken_as_resolved": "0.65 eV"}}, "failed": {"barrier for electrons": "an error in a change of 1.63 eV, against a bar of 0.50 and 1.60 for predicting no change"}}, "known_limit": "Against 12 measured cases on GaN and SiC, ten of this method's conduction edges were within about 0.8 eV, as often high as low. MgO's was about 3 eV too low, and that of an oxide of Al and Ti 1.5 eV too high. So a change in the barrier for electrons between insulators was no better than predicting none.", "caveats": ["By our own rule, a cell is partly crystallised if its cations' strongest Bragg peak is over half a perfect crystal's. Glassy ones have 0.15 to 0.4 of it, and some lie between.", "The hybrid's gaps of these glasses can miss those of real films by about 2 eV either way. Silica's is 9.9 eV against a measured 8.9 (Afanas'ev and Stesmans, 2000), and MgO's barriers on GaN are 2.3 eV for holes and 0.1 for electrons, against a measured 1.2 and 2.8 (Supardan and colleagues, 2019)."], "quench_ps": 13.8, "partly_crystallised": false, "density_g_cm3": 6.68, "optical_permittivity_zz": 3.97, "gap_ev": {"r2scan": 3.687, "hse06": 4.599, "dielectric_dependent_pbe0": 5.377, "dielectric_dependent_pbe0_with_vibrations": 5.236}, "cations": {"Al": {"anions_around": 4.0, "median_bond_angstrom": 1.778}, "Ta": {"anions_around": 5.357, "median_bond_angstrom": 1.945}}, "largest_force_left_ev_angstrom": 0.041, "structure_from_learned_potential": {"lattice_angstrom": [[11.59, 0.0, 0.0], [0.0, 11.59, 0.0], [0.0, 0.0, 11.59]], "sites_fractional": [["Al", 0.0324, 0.9534, 0.4293], ["O", 0.2023, 0.2631, 0.4987], ["Ta", 0.6825, 0.4576, 0.1138], ["O", 0.7748, 0.0429, 0.2746], ["Ta", 0.7874, 0.0201, 0.1113], ["O", 0.9546, 0.3132, 0.2472], ["O", 0.3405, 0.4102, 0.2953], ["Ta", 0.2302, 0.6877, 0.5081], ["O", 0.921, 0.6866, 0.9294], ["O", 0.6543, 0.1305, 0.5074], ["N", 0.2166, 0.3718, 0.797], ["Ta", 0.4988, 0.6492, 0.3573], ["O", 0.4, 0.5921, 0.0172], ["O", 0.1443, 0.0558, 0.1815], ["O", 0.5381, 0.4952, 0.3897], ["Ta", 0.0307, 0.238, 0.5295], ["Ta", 0.5001, 0.1029, 0.45], ["Ta", 0.7759, 0.6863, 0.0388], ["Al", 0.2579, 0.484, 0.6942], ["Ta", 0.8155, 0.4128, 0.8611], ["O", 0.9112, 0.8611, 0.7707], ["O", 0.6702, 0.6231, 0.1501], ["O", 0.1823, 0.9364, 0.3978], ["O", 0.5285, 0.9465, 0.851], ["O", 0.9729, 0.8647, 0.3165], ["O", 0.0771, 0.2742, 0.0305], ["O", 0.3159, 0.9561, 0.7788], ["O", 0.6106, 0.5572, 0.5957], ["O", 0.6986, 0.3275, 0.9953], ["Ta", 0.048, 0.2082, 0.1663], ["O", 0.8392, 0.6878, 0.5869], ["O", 0.4903, 0.2063, 0.9378], ["Ta", 0.0263, 0.7284, 0.2529], ["Ta", 0.3399, 0.2866, 0.8782], ["O", 0.8198, 0.0471, 0.6865], ["O", 0.006, 0.109, 0.8564], ["O", 0.1422, 0.7016, 0.3704], ["Ta", 0.274, 0.804, 0.7919], ["Ta", 0.6962, 0.9062, 0.3298], ["O", 0.6068, 0.1251, 0.756], ["Ta", 0.8878, 0.0099, 0.8306], ["O", 0.6585, 0.1175, 0.0853], ["N", 0.4492, 0.0234, 0.5771], ["Ta", 0.088, 0.2675, 0.8479], ["O", 0.7052, 0.8014, 0.9455], ["O", 0.7987, 0.494, 0.7265], ["N", 0.9684, 0.3797, 0.8644], ["O", 0.7703, 0.8996, 0.4731], ["Ta", 0.5979, 0.8053, 0.8193], ["Ta", 0.8448, 0.8425, 0.6136], ["O", 0.3841, 0.1999, 0.7385], ["O", 0.1775, 0.2569, 0.2641], ["N", 0.1247, 0.7675, 0.1186], ["O", 0.5922, 0.6362, 0.8613], ["O", 0.5571, 0.9829, 0.3465], ["Ta", 0.5263, 0.4289, 0.5448], ["O", 0.1234, 0.8166, 0.865], ["O", 0.0091, 0.381, 0.4539], ["O", 0.2862, 0.6086, 0.7846], ["Ta", 0.2588, 0.9933, 0.2712], ["Ta", 0.2948, 0.7236, 0.1091], ["O", 0.9886, 0.8838, 0.553], ["N", 0.7815, 0.5268, 0.9903], ["O", 0.2287, 0.1789, 0.9107], ["O", 0.7579, 0.2578, 0.8059], ["O", 0.3286, 0.8651, 0.198], ["O", 0.6845, 0.8337, 0.6918], ["O", 0.0678, 0.2261, 0.6835], ["Ta", 0.4375, 0.5867, 0.8613], ["O", 0.9618, 0.5772, 0.2947], ["Ta", 0.728, 0.1935, 0.6393], ["Al", 0.7638, 0.5557, 0.594], ["O", 0.2291, 0.571, 0.1412], ["Ta", 0.6455, 0.1835, 0.9283], ["N", 0.3585, 0.1119, 0.3346], ["Ta", 0.8981, 0.44, 0.3461], ["O", 0.3168, 0.7829, 0.9626], ["O", 0.7299, 0.868, 0.1653], ["O", 0.9193, 0.1132, 0.1193], ["Ta", 0.4506, 0.0552, 0.7359], ["O", 0.5242, 0.4352, 0.1331], ["O", 0.0177, 0.1038, 0.4403], ["Ta", 0.2972, 0.2682, 0.3714], ["O", 0.9029, 0.7283, 0.1372], ["O", 0.1877, 0.5503, 0.5756], ["O", 0.4182, 0.6503, 0.2179], ["N", 0.385, 0.6884, 0.4646], ["O", 0.8005, 0.4814, 0.4665], ["O", 0.3214, 0.3544, 0.0398], ["O", 0.7615, 0.416, 0.2441], ["Ta", 0.017, 0.7965, 0.9847], ["O", 0.3883, 0.4496, 0.6177], ["O", 0.6294, 0.3262, 0.617], ["Ta", 0.359, 0.4659, 0.1425], ["O", 0.8648, 0.2465, 0.5727], ["O", 0.9179, 0.9251, 0.9995], ["O", 0.219, 0.7882, 0.6359], ["O", 0.4503, 0.4314, 0.8432], ["O", 0.7585, 0.0472, 0.9244], ["O", 0.6227, 0.7529, 0.3541], ["O", 0.4399, 0.7514, 0.7722], ["O", 0.4582, 0.2723, 0.4588]]}, "structure_after_r2scan": {"lattice_angstrom": [[11.801, 0.045, 0.07], [0.045, 11.551, -0.022], [0.07, -0.022, 11.434]], "sites_fractional": [["Al", 0.0357, 0.9538, 0.43], ["O", 0.198, 0.2693, 0.5006], ["Ta", 0.6834, 0.461, 0.1132], ["O", 0.7686, 0.0455, 0.2748], ["Ta", 0.7897, 0.0236, 0.1106], ["O", 0.9589, 0.3049, 0.2597], ["O", 0.3438, 0.4095, 0.3003], ["Ta", 0.2291, 0.6928, 0.5065], ["O", 0.9251, 0.6833, 0.9281], ["O", 0.6521, 0.129, 0.5031], ["N", 0.2156, 0.3724, 0.7987], ["Ta", 0.4972, 0.6495, 0.3589], ["O", 0.3953, 0.5933, 0.0167], ["O", 0.1436, 0.0499, 0.1891], ["O", 0.5382, 0.4947, 0.3897], ["Ta", 0.0283, 0.2424, 0.5275], ["Ta", 0.4982, 0.1016, 0.4517], ["Ta", 0.7815, 0.6888, 0.0367], ["Al", 0.2582, 0.4864, 0.6946], ["Ta", 0.816, 0.4107, 0.8589], ["O", 0.9064, 0.8584, 0.7704], ["O", 0.6781, 0.6255, 0.1515], ["O", 0.1843, 0.9305, 0.4083], ["O", 0.5305, 0.9452, 0.856], ["O", 0.9801, 0.8679, 0.3139], ["O", 0.0758, 0.2698, 0.0344], ["O", 0.3194, 0.9592, 0.7837], ["O", 0.6088, 0.5572, 0.5984], ["O", 0.6958, 0.3333, 0.9881], ["Ta", 0.0509, 0.2024, 0.1724], ["O", 0.8346, 0.6872, 0.5841], ["O", 0.4911, 0.205, 0.936], ["Ta", 0.0272, 0.7271, 0.2527], ["Ta", 0.3379, 0.2866, 0.8785], ["O", 0.8182, 0.0435, 0.6824], ["O", 0.0066, 0.1085, 0.8518], ["O", 0.1437, 0.6996, 0.3657], ["Ta", 0.2759, 0.8071, 0.7923], ["Ta", 0.6914, 0.9072, 0.3272], ["O", 0.6092, 0.124, 0.755], ["Ta", 0.889, 0.0103, 0.8279], ["O", 0.6619, 0.1232, 0.0844], ["N", 0.4537, 0.0178, 0.5816], ["Ta", 0.0873, 0.2676, 0.8502], ["O", 0.7085, 0.7982, 0.9393], ["O", 0.8018, 0.4913, 0.7224], ["N", 0.9669, 0.3766, 0.8687], ["O", 0.7681, 0.8972, 0.4686], ["Ta", 0.597, 0.8032, 0.8179], ["Ta", 0.8414, 0.8427, 0.6112], ["O", 0.3863, 0.1996, 0.7381], ["O", 0.183, 0.2551, 0.2631], ["N", 0.124, 0.7635, 0.1149], ["O", 0.5881, 0.6346, 0.8616], ["O", 0.5538, 0.9854, 0.3416], ["Ta", 0.5259, 0.4292, 0.5459], ["O", 0.1248, 0.8188, 0.8623], ["O", 0.0046, 0.3905, 0.4625], ["O", 0.2862, 0.6123, 0.7856], ["Ta", 0.2577, 0.9885, 0.2786], ["Ta", 0.2927, 0.7217, 0.1106], ["O", 0.9837, 0.8834, 0.5514], ["N", 0.7809, 0.5283, 0.9866], ["O", 0.2285, 0.1798, 0.9115], ["O", 0.7591, 0.256, 0.8017], ["O", 0.327, 0.8593, 0.2043], ["O", 0.6821, 0.8332, 0.6885], ["O", 0.0629, 0.2328, 0.6825], ["Ta", 0.4358, 0.5873, 0.8593], ["O", 0.9591, 0.577, 0.2948], ["Ta", 0.7274, 0.1913, 0.6342], ["Al", 0.7598, 0.5557, 0.5929], ["O", 0.2323, 0.5683, 0.147], ["Ta", 0.6451, 0.1853, 0.926], ["N", 0.3544, 0.108, 0.3418], ["Ta", 0.8967, 0.4399, 0.3466], ["O", 0.3152, 0.7857, 0.9642], ["O", 0.7315, 0.8701, 0.1609], ["O", 0.9223, 0.1105, 0.1247], ["Ta", 0.4537, 0.0546, 0.7409], ["O", 0.5264, 0.442, 0.133], ["O", 0.0233, 0.1055, 0.4368], ["Ta", 0.296, 0.2683, 0.3748], ["O", 0.9058, 0.7319, 0.1363], ["O", 0.1907, 0.5552, 0.5756], ["O", 0.4175, 0.6474, 0.2194], ["N", 0.3832, 0.6887, 0.4673], ["O", 0.7936, 0.4804, 0.4633], ["O", 0.3262, 0.3532, 0.0428], ["O", 0.7689, 0.4116, 0.2366], ["Ta", 0.0175, 0.7961, 0.9816], ["O", 0.3882, 0.4519, 0.6178], ["O", 0.63, 0.3255, 0.6141], ["Ta", 0.3632, 0.4662, 0.1463], ["O", 0.8622, 0.241, 0.5642], ["O", 0.9189, 0.9259, 0.9967], ["O", 0.2215, 0.7951, 0.6356], ["O", 0.4462, 0.4311, 0.8404], ["O", 0.7618, 0.0501, 0.9233], ["O", 0.615, 0.7569, 0.3532], ["O", 0.4401, 0.7522, 0.7711], ["O", 0.4563, 0.2697, 0.4613]]}, "run_times": ["r²SCAN and HSE06 on the channel's crystal in our DFT code (8 atoms): 8 s on 16 vCPUs (Intel Xeon).", "melt, quench and vibrations of the glass with PET-MAD, 6 runs (102 atoms): 1,990 to 2,367 s each on 4 vCPUs (AMD EPYC).", "r²SCAN relaxation of the glass in our DFT code, 6 runs (102 atoms): 331 to 698 s each on 16 vCPUs (Intel Xeon).", "levels of the glass in our DFT code, once with HSE06 and twice with dielectric-dependent PBE0, 6 runs (102 atoms): 320 to 874 s each on 16 vCPUs (Intel Xeon).", "melt and quench of the insulator on the channel with PET-MAD, 10 runs (278 atoms): 558 to 1,229 s each on 16 vCPUs (AMD EPYC, Intel Xeon).", "r²SCAN relaxation of the stack in our DFT code, 10 runs (374 atoms): 232 to 810 s each on 16 vCPUs (Intel Xeon)."]}